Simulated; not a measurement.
{"formula": "RbLiNpSe3", "space_group": "Cmcm", "property": "Mössbauer parameters", "of": {"nucleus": "237Np"}, "method": {"name": "r²SCAN+rVV10", "program": "dft", "known_error": "In our tests its isomer shifts missed 6 measured ones by 6 mm/s on average, of a range of 92."}, "notes": ["The parameters are for atoms at rest. They are calculated with harder PAW data than usual. Velocities are for the γ ray of 59.54 keV. The coupling is eQVzz, for the ground level's tabulated quadrupole moment Q of +3886 mb (Stone, IAEA, INDC(NDS)-0833, 2021).", "The isomer shift is against NpAl₂, from the density at the nucleus by a straight line that is fitted to the measured shifts of 6 sites. So few sites, of which only one is in a metal, make the known error itself unsure. The one of Np(VI) was missed by 16 mm/s when it was left out of the fit. We haven't compared this nucleus's calculated couplings with measured ones.", "Spin–orbit coupling is left out, which can move the gradients at and beside Np. In our tests it moved some heavy elements' by next to nothing, and Bi's in Bi₂Se₃ by over half.", "The gradients are those of the magnetic state, whose order, uneven filling of the orbitals or slight distortion can give a site a gradient or an asymmetry that the structure's symmetry forbids.", "The remaining notes are on the crystal's structure and ground state.", "A partly filled 5f shell has several states in r²SCAN, and a calculation can end in one that is up to 0.1 eV per atom above the lowest, with another gap and another ranking of the magnetic orders.", "The ground state's moments on neptunium are the spins alone, without the orbital moments that spin–orbit coupling brings. The real moments on neptunium, and their order, may be quite different, or they may vanish.", "r²SCAN puts the filled 5f levels of neptunium too high and the empty ones too low, so the real gap may be much wider than r²SCAN's.", "With spin–orbit coupling a gap in r²SCAN+rVV10 is usually too narrow, so it needn't be nearer the real one than the gap without.", "r²SCAN+rVV10 can choose the wrong magnetic order, or give one to a crystal that really has none."], "caution": "The crystal's structure or ground state is in some doubt; see the notes after the results.", "values": {"sites": {"Np": {"isomer_shift_mm_per_s": 0, "quadrupole_coupling_mm_per_s": null}}}, "structure": {"cell": {"a": 4.231, "b": 14.527, "c": 10.908}, "sites": [["Rb", "4c", 0, 0.2592, 0.25], ["Li", "4c", 0, 0.5392, 0.25], ["Np", "4a", 0, 0, 0], ["Se", "4c", 0, 0.9458, 0.25], ["Se", "8f", 0, 0.3754, 0.5502]], "relaxed_in": "r²SCAN+rVV10", "starting_structure": "a calculated one from the Open Quantum Materials Database"}, "ground_state": {"method": "r²SCAN+rVV10", "program": "dft", "energy_above_hull_meV_per_atom": 0, "magnetic_order": "antiferromagnetic", "kind_of_order_is_decided_in_this_method": false}, "notes_on_the_results": {"notes": ["At Np the calculation gives a quadrupole coupling eQVzz of −28.96 mm/s, from Vzz = −14.8 along a and η = 0.87, with Vzz in 10²¹ V/m².", "No quadrupole coupling is given as a value, since the f shell may be partly filled, and this calculation can't be relied on for which of its orbitals are filled.", "No hyperfine field is given, since at Np it usually comes mostly from the 5f electrons' orbital moment, which needs spin–orbit coupling.", "The remaining notes are on the crystal's structure and ground state.", "The magnetic order is undecided, since the lowest states are too close to rank with confidence.", "The ground state's band edges weren't searched for again with spin–orbit coupling, so its gap with that may be too wide."]}, "run_times": {"this_property": ["r²SCAN+rVV10 single point with electric field gradients (24 atoms, 56 k-points, spin-polarised, 800 eV cutoff): 15 min on 32 vCPUs (Intel Xeon)."]}}